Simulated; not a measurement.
{"formula": "LaMg3As3", "space_group": "P6_3/mmc", "property": "Seebeck coefficient against doping and temperature", "of": {"carriers": "holes"}, "method": {"name": "Boltzmann equation at a constant relaxation time, on HSE06's bands with spin–orbit coupling, as our own script fitted them to its levels and r²SCAN's", "program": "The DFT code and BoltzTraP2 26.3.1", "known_error": "In our only tests with gaps over 1 eV in r²SCAN, on three oxides and TiCoSb, whose gaps reach 2.2 eV, it fell short of all 14 measured coefficients, typically by a third. Our checks add no k-points between the lines that a note describes, so a value can occasionally be off by several times what they show, above all where many bands cross near an edge, as in a supercell."}, "notes": ["Each mass is that of one parabolic band with as many holes and the same conductivity or Seebeck coefficient. Those are of the holes alone, and count the undoped crystal's own among them.", "The values without an axis are for grains of all orientations side by side.", "While one sign of carrier conducts, the coefficient depends on how the relaxation time changes with energy, and not on its length. The second set of values has scattering in proportion to the density of states, which in doped crystals missed measurements by more, nearly always falling short, and sometimes had the wrong sign.", "Doping only moves the Fermi level in the static crystal's bands, which is crude at 10²¹ per cm³. Phonon drag and polarons are left out, and whether the crystal can be so doped or so heated isn't calculated."], "caution": "Some of these results are doubtful; see the notes after them.", "structure": {"cell": {"a": 4.36, "c": 21.48}, "sites": [["La", "2a", 0, 0, 0], ["Mg", "2c", "1/3", "2/3", 0.25], ["Mg", "4f", "1/3", "2/3", 0.6314], ["As", "2d", "1/3", "2/3", 0.75], ["As", "4f", "1/3", "2/3", 0.083]], "relaxed_in": "r²SCAN+rVV10", "starting_structure": "a calculated one, made by putting other elements into a structure from the Materials Project or the Crystallography Open Database and relaxing it with the learned potential PET-OMat"}, "values": {"net_doping_per_cm3": [1e+18, 1e+19, 1e+20, 1e+21], "seebeck_coefficient_microvolt_per_K": {"300 K": [543, 345, 148, 36], "600 K": [613, 415, 220, 85], "900 K": [625, 476, 282, 134]}, "seebeck_coefficient_with_scattering_by_density_of_states_microvolt_per_K": {"300 K": [520, 321, 120, -2], "600 K": [572, 374, 175, 22], "900 K": [565, 416, 220, 59]}, "seebeck_coefficient_by_axis_microvolt_per_K": {"a": {"300 K": [569, 371, 176, 45], "600 K": [650, 452, 257, 103], "900 K": [640, 512, 318, 152]}, "c": {"300 K": [525, 326, 124, null], "600 K": [571, 372, 172, null], "900 K": [597, 412, 214, null]}}, "conductivity_over_relaxation_time_1e18_per_ohm_m_s": {"300 K": [0.031, 0.31, 3.1, 17], "600 K": [0.026, 0.26, 2.5, 16], "900 K": [0.022, 0.21, 2.1, 16]}, "conductivity_over_relaxation_time_by_axis_1e18_per_ohm_m_s": {"a": {"300 K": [0.019, 0.2, 2.1, 21], "600 K": [0.021, 0.21, 2.1, 20], "900 K": [0.022, 0.21, 2.1, 19]}, "c": {"300 K": [0.055, 0.55, 5.0, null], "600 K": [0.037, 0.36, 3.2, null], "900 K": [0.024, 0.23, 2.1, null]}}, "undoped_seebeck_coefficient_microvolt_per_K": {"600 K": -447, "900 K": -369}, "undoped_seebeck_coefficient_with_scattering_by_density_of_states_microvolt_per_K": {"600 K": -472, "900 K": -384}, "undoped_seebeck_coefficient_by_axis_microvolt_per_K": {"a": {"600 K": -677, "900 K": -481}, "c": {"600 K": null, "900 K": null}}, "undoped_conductivity_over_relaxation_time_1e18_per_ohm_m_s": {"600 K": 9.8e-05, "900 K": 0.0082}, "undoped_conductivity_over_relaxation_time_by_axis_1e18_per_ohm_m_s": {"a": {"600 K": 0.00011, "900 K": 0.01}, "c": {"600 K": 6.7e-05, "900 K": 0.0042}}, "undoped_carriers_of_each_sign_per_cm3": {"600 K": 1200000000000000.0, "900 K": 1.1e+17}, "fermi_level_below_the_valence_band_top_eV": {"300 K": [-0.11, -0.04, 0.03, 0.21], "600 K": [-0.26, -0.14, -0.01, 0.2], "900 K": [-0.44, -0.26, -0.07, 0.17]}, "conductivity_mass_in_electron_masses": {"300 K": [0.9, 0.9, 0.92, 1.7], "600 K": [1.1, 1.1, 1.1, 1.7], "900 K": [1.3, 1.3, 1.4, 1.8]}, "seebeck_mass_in_electron_masses": {"300 K": [1.5, 1.5, 1.3, 1.2], "600 K": [1.3, 1.3, 1.2, 1.5], "900 K": [1.4, 1.4, 1.4, 1.7]}, "highest_power_factor_over_relaxation_time_1e10_W_per_m_K2_s": {"300 K": 6.8, "600 K": 13, "900 K": 28}, "doping_at_that_power_factor_per_cm3": {"300 K": 7e+19, "600 K": 2e+20, "900 K": 1e+21}, "seebeck_coefficient_at_that_power_factor_microvolt_per_K": {"300 K": 173, "600 K": 169, "900 K": 134}, "gap_of_these_bands_eV": 1.2}, "ground_state": {"method": "r²SCAN+rVV10", "program": "dft", "energy_above_hull_meV_per_atom": 19, "magnetic_order": "none"}, "notes_on_the_results": {"notes": ["The bands are r²SCAN's, corrected by a fit to HSE06's own levels at 34 k-points. Near the edges the fit misses a point that is left out of it by about 8 meV, on average.", "The bands have a gap of 1.20 eV, against a gap of 1.00 eV in r²SCAN with spin–orbit coupling. HSE06 places f bands only roughly, so these results would be unreliable if the narrow f bands of La lay near a band edge, which this calculation doesn't tell.", "The sums count the calculated bands' states within 1.2 eV of the band edges, with BoltzTraP2's limit on the Fermi function's argument (fd._FD_XMAX) set to 60. For the second set, our script finds the mean squared velocity at each energy in bins of 0.005 meV, on up to eight randomly shifted k-meshes.", "BoltzTraP2 interpolated the bands from 319 k-points that symmetry leaves distinct, and misses further points near the edges by about 2 meV. The crystal's lattice planes lie up to 21.5 Å apart, so each k-point near a band edge was put on a line of 16 across the zone, at right angles to those planes. As a check, the sums were repeated with lines of half as many, and with a Fourier series that is smoother from one line to the next, each time with other random shifts. That changes the given tables of Seebeck coefficients and conductivities by 5% or less, with a coefficient's size taken as at least 86 μV/K and at most 500. Any that it changes by over 5%, or doesn't give, is null, as is an axis's coefficient wherever its conductivity is. So is any mass or power factor that rests on one, or itself changes by over 10%, or whose best doping isn't settled.", "The undoped crystal's own electrons and holes change the coefficient by 10 μV/K or more up to 10¹⁸ per cm³ at 900 K, and the second set's often at heavier doping and lower temperature too. Those values hang on the gap, and on giving electrons and holes the same relaxation time.", "The undoped values hang on the gap, and the coefficient above all on the assumption that electrons and holes have the same relaxation time. At 600 K they hold only for a perfect crystal, since a real one's defects can outnumber so few carriers. At 300 K so few carriers cross the gap that they aren't given.", "The highest power factor is sought among the dopings of 10¹⁷ to 10²¹ per cm³ that give the coefficient the carriers' own sign, and leave the Fermi level within 0.5 eV of the gap. At 900 K it is still rising at one of those limits.", "The remaining notes are on the crystal's structure and ground state.", "At its size, the gap in r²SCAN+rVV10 is typically 20 to 40% too narrow, by our tests, and can be under half the real one."]}, "run_times": {"this_property": ["r²SCAN single point, 2 runs (14 atoms): 10 s (54 k-points) and 17 s (162 k-points) on 4 vCPUs (AMD EPYC).", "r²SCAN single point with band energies, 2 runs (14 atoms, 54 k-points): 12 s (bands at 8 k-points) and 20 s (bands at 33 k-points) on 4 vCPUs (AMD EPYC).", "r²SCAN+SOC single point with band energies, 6 runs (14 atoms, 54 k-points): from 10 s (bands at 8 k-points) to 58 s (bands at 74 k-points) on 16 vCPUs, summing to 3.1 min.", "Gaussian-process model of a hybrid's correction to the bands, 3 runs: 1 s each on 4 vCPUs (AMD EPYC), summing to 3 s.", "HSE06+SOC single point with band energies, 4 runs (14 atoms, 16 k-points, light settings): from 53 s (bands at 6 k-points) to 3.1 min (bands at 9 k-points) on 32 vCPUs, summing to 7.9 min.", "r²SCAN+SOC single point with band energies, 3 runs (14 atoms, 54 k-points): from 39 s (bands at 70 k-points) to 1.7 min (bands at 69 k-points) on 16 vCPUs (Intel Xeon), summing to 3.0 min.", "BoltzTraP2, band interpolation and Boltzmann transport, 3 runs (14 atoms, 12 bands): from 15 s (179 irreducible k-points) to 27 s (319 irreducible k-points) on 4 vCPUs (AMD EPYC), summing to 67 s.", "Together these used 6.0 vCPU-hours."]}}